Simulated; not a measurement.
{"formula": "BeCdSn2P4", "space_group": "I-4", "property": "orbital make-up of the electronic states", "method": {"name": "r²SCAN, with Löwdin's projections of the states", "program": "our DFT code", "known_error": "In our tests on 61 crystals, our DFT code and VASP agreed within 0.05 eV on a centre and 1 point on a share nine times in ten, but another choice of orbitals often changes a share by 10 to 60% of itself, and typically moves a centre by 0.1 eV, or by 0.3 for an early metal's d and 0.7 for a metal's p."}, "notes": ["Our DFT code projects the states on free atoms' orbitals, made orthogonal by Löwdin's method, and our own script averages over energy, so counts and shares are approximate.", "A shell's centre is the mean energy of the middle 80% of its filled states, over all its element's atoms, and its marks are the means around their 10% and 90% points. Its count includes its share of the bonds, so a formally empty shell has one too.", "In our tests against measurement (in arXiv:1505.05245 and arXiv:2007.11150), r²SCAN put the d states of Zn and Cd 1.6 to 3.2 eV too high.", "Energies are from the valence-band top, and states are counted down to −17 eV. A shell may have gaps between its marks, so its centre is a mean and needn't be a level. Weight in a distant band can pull a mark far out, and the centre too.", "The shares of the highest filled and the lowest empty state are means over any states that are degenerate with them. Those within 0.3 eV can differ, since a flatter band nearby can outweigh that state.", "The rest of the states lies in shells that aren't named, such as most elements' outer s, or in no orbital, as between the atoms. Most metals' empty p shells aren't projected on, so their neighbours' counts and shares take in part of that weight.", "These states are calculated without spin–orbit coupling, which would split Sn 5p.", "The remaining notes are on the crystal's structure and ground state.", "The gap in r²SCAN is typically 20 to 30% too narrow, by our tests."], "values": {"filled_shells": {"Cd 4d": {"electrons_per_atom": 10.0, "centre_eV": -8.33, "lower_mark_eV": -8.8, "upper_mark_eV": -7.9}, "Sn 5s": {"electrons_per_atom": 1.3, "centre_eV": -8.17, "lower_mark_eV": -12.0, "upper_mark_eV": -5.0}, "Sn 5p": {"electrons_per_atom": 2.2, "centre_eV": null, "lower_mark_eV": null, "upper_mark_eV": -1.8}, "P 3p": {"electrons_per_atom": 3.9, "centre_eV": -2.81, "lower_mark_eV": -6.2, "upper_mark_eV": -0.8}}, "shares_within_0.3_eV_of_the_valence_band_top_percent": {"P 3p": 87, "Sn 5p": 4, "Cd 4d": 2, "the rest": 7}, "shares_within_0.3_eV_of_the_conduction_band_bottom_percent": {"P 3p": 33, "Sn 5s": 28, "Sn 5p": 7, "the rest": 32}, "shares_of_the_highest_filled_state_percent": {"P 3p": 89, "Cd 4d": 2, "Sn 5p": 2, "the rest": 6}, "shares_of_the_lowest_empty_state_percent": {"Sn 5s": 30, "P 3p": 28, "Sn 5p": 8, "the rest": 34}}, "structure": {"cell": {"a": 5.638, "c": 11.347}, "sites": [["Be", "2a", 0, 0, 0], ["Cd", "2c", 0, 0.5, 0.25], ["Sn", "2b", 0, 0, 0.5], ["Sn", "2d", 0, 0.5, 0.75], ["P", "8g", 0.2232, 0.2279, 0.8858]], "relaxed_in": "r²SCAN", "starting_structure": "a calculated one from the Open Quantum Materials Database"}, "ground_state": {"method": "r²SCAN", "program": "our DFT code", "energy_above_hull_meV_per_atom": 28, "magnetic_order": "none"}, "notes_on_the_results": {"notes": ["Part of Sn 5p lies far down, among the s bands, which pull its lower mark down to −10.8 eV, and can pull its centre too, which comes out at −4.57 eV, so neither is given as a value."]}, "run_times": {"this_property": ["Our DFT code, r²SCAN single point with density of states (8 atoms, 5×5×5 k-mesh, 11×11×11 k-mesh for the density of states): 16 s on 16 vCPUs (AMD EPYC)."]}}